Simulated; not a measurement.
{"property": "formation energy and charge levels of a defect in a 2D semiconductor or insulator", "host": "monolayer MoSSe (Janus 2H)", "formula": "MoSSe", "defect": "Hf on a site of Mo", "symbol": "Hf_Mo", "series": ["Atoms on a site of Mo, in monolayer MoSSe, with what is put in changing", "Monolayers with Hf on the site of a cation, with the host changing"], "method": "Plane-wave PAW DFT in our DFT code, on a free-standing monolayer that repeats only in its plane, with no symmetry and no vibrations. r²SCAN+rVV10 made 63 rough relaxations in a cell of 48 sites at one k-point, from different sites, remade bonds, random moves and net spins, and from the lowest neutral shapes among 120 relaxations in a learned potential. The search had no starts from the learned potential PET-MAD. In 3,051 other cases its starts gave a neutral form over 0.1 eV (4% of a typical gap) below the other first starts' in 1.0%, and such a form of another defect in 2.4%. That test covered only neutral states. r²SCAN+rVV10 relaxed the lowest few at each charge in the main cell of 108 sites at Γ, and HSE06, which has no dispersion here, relaxed the lowest few of those, and each charge's shape at the next. r²SCAN+rVV10 also tried HSE06's lowest. rev-vdW-DF2 relaxed only r²SCAN+rVV10's lowest, or failing that HSE06's. Each of these three functionals has its own lattice, which is held. Forces were brought under 0.025 eV/Å. The charges from −2 to +2 were tried. The screened hybrid is a single point on HSE06's structure. It is r²SCAN with a share of exact exchange that follows the sheet's calculated screening, from 6% at short range to 100% at long range. Spin–orbit coupling is only in the values that name it, which are single points with any moment along the normal. Each listed charge's lowest state in the main cell was tested by our DFT code's search for lower electronic states. A charged cell is corrected to a lone defect by our own form of the dielectric-slab correction (after Komsa and others, Phys. Rev. X 4, 031044), with r²SCAN+rVV10's static polarisabilities and the far atoms' potentials.", "lab_check_and_known_error": "This kind missed its lab check for levels, sites and ionisation energies, and passed it for the type of doping. The levels were measured by tunnelling in Mo and W dichalcogenides on substrates, while these sheets are free, and are themselves uncertain by 0.1 to 0.35 eV. With spin–orbit shifts added, HSE06's one-electron levels missed 21 measured depths by 0.30 eV on average (14% of the gap, against a mark of 10%), mostly by being shallower, and ordered 87% of clearly different pairs rightly. Its charge transition levels missed 12 by 0.29 eV (15%), the screened hybrid's by 0.27 (14%), and both ordered only 55% rightly. HSE06 had the measured type of doping in 24 of 26 cases, and the site, shape or spin in 10 of 14, some of them measured on thicker crystals, and two hosts' ionisation energies missed by 3% on average. Before doubtful measurements were set aside those were 25 of 29, 10 of 15 and, for three hosts, 6%. No formation energy was checked against a measurement. In r²SCAN+rVV10, and mostly in Mo and W dichalcogenides, a cell about twice as large moved formation energies and levels by 0.02 eV on average (under 1% of the mean energy or gap), though a shallow carrier's can move by 0.2. In that functional VASP repeated 49 formation energies to 0.02 eV on average (0.7% of their mean size), and 99 levels to under 0.01 eV (0.3% of the gap). In 59 cases from across this kind, a search with three times the starts found an HSE06 state that was over 0.1 eV lower (4% of a typical gap) at 10 of 195 charges, by up to 0.85 eV, though at none in a Mo or W dichalcogenide.", "definitions": "A defect counts as named while its guests stay near their sites and no other atom leaves its own by most of a bond. Other defects of the same atoms, such as swaps, weren't searched in full. Charge transition levels are thermodynamic, between the lowest shapes and spins found at each charge, and include the weakly screened energy of charging a sheet in vacuum. Of the band gaps, only the screened hybrid's and G₀W₀'s have that energy too, so a level just beyond another method's edge (a negative depth) can be inside a free sheet's gap. The screened hybrid's depths can be a few tenths of an eV too large, as its gap is mostly wider than G₀W₀'s and lacks spin–orbit coupling. A substrate or a dielectric would narrow the gap, and make donors and acceptors shallower. A carrier spreads over the cell if its mean weight on the outer half of the atoms is over 60% of that on all. A charge that is only such a carrier isn't counted, and a method that doesn't hold a charge has no value for its levels. A defect that is positive at mid-gap acts as a donor, and one that is negative as an acceptor, while a neutral one may still be a deep trap. There two charges are given where a level lies within 0.1 eV, and a neutral defect's spread carrier counts as given up. The screening length is 2π times the in-plane polarisability. One-electron levels are Kohn–Sham eigenvalues above that method's valence band, aligned by the far atoms with no charge correction. They're among the ten bands on either side of the last filled one, less those that spread over the cell. Without spin or spin–orbit coupling each holds two electrons. HSE06's solid reservoirs have r²SCAN+rVV10's cells, which are scaled to its own minimum unless they hold layers, chains or molecules. In a limit that is rich in one of the host's elements, the monolayer sets the other's, and no further compound is considered. A method in which the monolayer is unstable against its elements has no such limits. Heights count from the bent sheet, and nearest atoms are in Å from the defect's middle, with z along the normal. Moments are Hirshfeld's. A small v is a vacancy.", "notes": ["Hf_Mo(+1) has another spin within 0.05 eV in HSE06, so its spin is undecided.", "Hf_Mo(+1) has opposed moments in HSE06, which favours them, so it may be a broken-symmetry stand-in for the true spin state. Its largest moment is 0.4 μB there, and 0.3 in r²SCAN+rVV10.", "Hf_Mo(0) has another spin within 0.05 eV in HSE06, so its spin is undecided.", "Hf_Mo(0) has opposed moments in HSE06, which favours them, so it may be a broken-symmetry stand-in for the true spin state. Its largest moment is 0.4 μB there, and 0.3 in r²SCAN+rVV10.", "In HSE06 the level to the charge +2 lies well inside the valence band, and isn't listed.", "In HSE06 the charge +1 is stable over less than 0.15 eV, which is within the method's error."], "host_values": {"vacuum": "Energies count from the mean of the two faces' vacuum levels. In HSE06 that of the S face, at positive z, lies 0.78 eV above the Se face's.", "lattice_constants_Å": {"HSE06": [3.215], "r²SCAN+rVV10": [3.237], "rev-vdW-DF2": [3.236]}, "bonds_in_HSE06_Å": {"Mo–S": [2.4], "Mo–Se": [2.5]}, "band_gap_eV": {"HSE06": 2.1, "screened hybrid": 2.59, "r²SCAN+rVV10": 1.67, "rev-vdW-DF2": 1.61, "r²SCAN+rVV10 with spin–orbit coupling": 1.6, "G₀W₀ from r²SCAN, on HSE06's structure": 2.33}, "valence_band_from_the_vacuum_eV": {"HSE06": -6.07, "screened hybrid": -6.33, "r²SCAN+rVV10": -5.88, "rev-vdW-DF2": -5.86, "r²SCAN+rVV10 with spin–orbit coupling": -5.82}, "static_screening_length_in_r²SCAN+rVV10_Å": 46.3, "formation_energy_eV_per_formula_unit": {"HSE06": -2.58, "r²SCAN+rVV10": -2.38, "rev-vdW-DF2": -2.23}}, "formation_energy_when_neutral_eV": {"from hcp Hf and bcc Mo": {"HSE06": -0.35, "r²SCAN+rVV10": -0.58, "rev-vdW-DF2": -0.33}}, "charge_with_the_Fermi_level_at_mid_gap": {"HSE06": "-1", "screened hybrid": "-1", "r²SCAN+rVV10": "-1", "rev-vdW-DF2": "-1"}, "charges_stable_within_the_gap": {"HSE06": [1, 0, -1, -2], "screened hybrid": [1, 0, -1, -2]}, "charge_transition_levels": [{"transition": "(+1/0)", "from_the_vacuum_eV": {"HSE06": -6.03, "screened hybrid": -6.03, "r²SCAN+rVV10": -6.03, "rev-vdW-DF2": -6.07, "r²SCAN+rVV10 with spin–orbit coupling": -6.01}, "above_the_valence_band_eV": {"HSE06": 0.04, "screened hybrid": 0.3, "r²SCAN+rVV10": -0.15, "rev-vdW-DF2": -0.21, "r²SCAN+rVV10 with spin–orbit coupling": -0.19}, "below_the_conduction_band_eV": {"HSE06": 2.07, "screened hybrid": 2.29, "r²SCAN+rVV10": 1.82, "rev-vdW-DF2": 1.82, "r²SCAN+rVV10 with spin–orbit coupling": 1.79}}, {"transition": "(0/-1)", "from_the_vacuum_eV": {"HSE06": -5.19, "screened hybrid": -5.2, "r²SCAN+rVV10": -5.19, "rev-vdW-DF2": -5.23, "r²SCAN+rVV10 with spin–orbit coupling": -5.18}, "above_the_valence_band_eV": {"HSE06": 0.87, "screened hybrid": 1.14, "r²SCAN+rVV10": 0.69, "rev-vdW-DF2": 0.63, "r²SCAN+rVV10 with spin–orbit coupling": 0.63}, "below_the_conduction_band_eV": {"HSE06": 1.23, "screened hybrid": 1.45, "r²SCAN+rVV10": 0.98, "rev-vdW-DF2": 0.98, "r²SCAN+rVV10 with spin–orbit coupling": 0.96}}, {"transition": "(-1/-2)", "from_the_vacuum_eV": {"HSE06": -4.33, "screened hybrid": -4.32, "r²SCAN+rVV10": -4.29, "rev-vdW-DF2": -4.32, "r²SCAN+rVV10 with spin–orbit coupling": -4.28}, "above_the_valence_band_eV": {"HSE06": 1.74, "screened hybrid": 2.01, "r²SCAN+rVV10": 1.59, "rev-vdW-DF2": 1.54, "r²SCAN+rVV10 with spin–orbit coupling": 1.53}, "below_the_conduction_band_eV": {"HSE06": 0.37, "screened hybrid": 0.58, "r²SCAN+rVV10": 0.08, "rev-vdW-DF2": 0.07, "r²SCAN+rVV10 with spin–orbit coupling": 0.06}}], "agreement_of_the_methods": "HSE06, r²SCAN+rVV10 and rev-vdW-DF2 agree on the sign of the formation energy from the elements, and span 0.25 eV, or 43% of the largest. HSE06, screened hybrid, r²SCAN+rVV10 and rev-vdW-DF2 agree on its charge at mid-gap. From the vacuum, the 4 functionals' (+1/0) levels span 0.04 eV, or 2% of HSE06's gap. From the vacuum, the 4 functionals' (0/-1) levels span 0.04 eV, or 2% of HSE06's gap. From the vacuum, the 4 functionals' (-1/-2) levels span 0.04 eV, or 2% of HSE06's gap.", "states": [{"charge": 1, "method": "HSE06", "net_spin_μB": 1, "structure": "One Hf lies 0.14 Å along the normal from a site of Mo, with 3 S at 2.48 Å, 3 Se at 2.65 Å and 6 Mo at 3.32 Å.", "largest_moments_μB": ["Mo 0.39", "Mo 0.39", "Mo -0.36", "Mo -0.36", "Mo 0.34", "Mo 0.34", "Hf 0.09"], "Bader_charges_e": ["Hf +1.98"], "one_electron_levels_in_the_gap_eV": {"HSE06": ["0.70: up, empty, 58% on Mo, 21% on S, 12% on Se, 9% on Hf", "1.79: up, empty, 73% on Mo, 14% on Se, 12% on S", "0.61: down, empty, 63% on Mo, 16% on S, 14% on Se, 8% on Hf", "0.83: down, empty, 55% on Mo, 23% on S, 12% on Se, 10% on Hf", "1.97: down, empty, 74% on Mo, 14% on Se, 12% on S"], "r²SCAN+rVV10 with spin–orbit coupling": ["0.18: empty", "0.26: empty", "0.36: empty", "1.41: empty", "1.52: empty"]}, "charge_correction_eV": 0.72, "nearest_atoms": ["Hf 0.00 0.00 0.29", "S 1.76 -1.01 1.71", "S -0.01 2.03 1.71", "S -1.76 -1.01 1.71", "Se -1.68 -0.96 -1.52", "Se -0.01 1.94 -1.52", "Se 1.67 -0.97 -1.52", "Mo -3.32 -0.03 0.16", "Mo -1.64 2.89 0.16", "Mo 1.62 2.90 0.15", "Mo -1.70 -2.85 0.15", "Mo 1.69 -2.86 0.15", "Mo 3.32 -0.03 0.15"], "next_states_found": [{"higher_by_eV": {"HSE06": 0.01}, "net_spin_μB": 3, "structure": "One Hf lies 0.14 Å along the normal from a site of Mo, with 3 S at 2.48 Å, 3 Se at 2.65 Å and 6 Mo at 3.32 Å."}]}, {"charge": 0, "method": "HSE06", "net_spin_μB": 0, "structure": "One Hf lies 0.12 Å along the normal from a site of Mo, with 3 S at 2.48 (×2) and 2.50 Å, 3 Se at 2.63 (×2) and 2.65 Å and 6 Mo at 3.25 (×2), 3.31 (×2) and 3.35 (×2) Å.", "largest_moments_μB": ["Mo 0.41", "Mo -0.41", "Mo -0.30", "Mo 0.30", "Mo 0.09", "Mo -0.09"], "Bader_charges_e": ["Hf +1.96"], "one_electron_levels_in_the_gap_eV": {"HSE06": ["0.12: up, filled, 66% on Mo, 16% on S, 13% on Se, 5% on Hf", "0.84: up, empty, 57% on Mo, 21% on S, 13% on Se, 9% on Hf", "2.02: up, empty, 74% on Mo, 13% on Se, 12% on S", "0.12: down, filled, 66% on Mo, 15% on S, 13% on Se, 5% on Hf", "0.84: down, empty, 57% on Mo, 21% on S, 13% on Se, 9% on Hf", "2.02: down, empty, 74% on Mo, 13% on Se, 12% on S"], "r²SCAN+rVV10 with spin–orbit coupling": ["0.09 (×2): filled", "0.38 (×2): empty"]}, "nearest_atoms": ["Hf 0.00 0.00 0.24", "S 1.72 -1.03 1.69", "S -0.04 2.01 1.69", "S -1.77 -1.02 1.68", "Se -1.71 -0.99 -1.53", "Se -0.03 1.92 -1.55", "Se 1.65 -0.99 -1.56", "Mo 1.61 2.82 0.13", "Mo 3.25 -0.01 0.13", "Mo -1.65 2.87 0.14", "Mo 1.66 -2.86 0.14", "Mo -3.34 -0.05 0.14", "Mo -1.72 -2.87 0.14"], "next_states_found": [{"higher_by_eV": {"HSE06": 0.01}, "net_spin_μB": 2, "structure": "One Hf lies 0.11 Å along the normal from a site of Mo, with 3 S at 2.48 (×2) and 2.50 Å, 3 Se at 2.63 (×2) and 2.65 Å and 6 Mo at 3.24 (×2), 3.31 (×2) and 3.35 (×2) Å."}]}, {"charge": -1, "method": "HSE06", "net_spin_μB": 1, "structure": "One Hf lies 0.08 Å along the normal and 0.05 Å sideways from a site of Mo, with 3 S at 2.46 and 2.50 (×2) Å, 3 Se at 2.61 and 2.64 (×2) Å and 6 Mo at 3.24 (×2), 3.28 (×2) and 3.34 (×2) Å.", "largest_moments_μB": ["Mo 0.35", "Mo 0.35", "Hf 0.09", "Mo 0.07", "Mo 0.07"], "Bader_charges_e": ["Hf +1.93"], "one_electron_levels_in_the_gap_eV": {"HSE06": ["0.14: up, filled, 64% on Mo, 16% on S, 16% on Se", "0.17: up, filled, 68% on Mo, 15% on Se, 13% on S, 5% on Hf", "0.30: up, filled, 55% on Mo, 24% on S, 12% on Se, 9% on Hf", "0.23: down, filled, 65% on Mo, 15% on Se, 14% on S, 6% on Hf", "0.30: down, filled, 60% on Mo, 19% on S, 14% on Se, 7% on Hf", "1.01: down, empty, 56% on Mo, 22% on S, 13% on Se, 9% on Hf"], "r²SCAN+rVV10 with spin–orbit coupling": ["0.03: filled", "0.16 (×2): filled", "0.25: filled", "0.28: filled", "0.52: empty"]}, "charge_correction_eV": 0.75, "nearest_atoms": ["Hf 0.00 0.00 0.19", "S 1.70 -0.98 1.68", "S -0.05 2.02 1.66", "S -1.77 -0.97 1.67", "Se -0.04 1.96 -1.57", "Se -1.72 -0.95 -1.57", "Se 1.63 -0.94 -1.61", "Mo 1.60 -2.81 0.11", "Mo 3.23 0.02 0.11", "Mo 1.60 2.86 0.11", "Mo -1.68 -2.81 0.11", "Mo -1.65 2.91 0.12", "Mo -3.34 -0.02 0.12"]}, {"charge": -2, "method": "HSE06", "net_spin_μB": 0, "structure": "One Hf lies 0.05 Å along the normal from a site of Mo, with 3 S at 2.49 Å, 3 Se at 2.62 Å and 6 Mo at 3.27 Å.", "Bader_charges_e": ["Hf +1.92"], "one_electron_levels_in_the_gap_eV": {"HSE06": ["0.35 (×2): filled, 62% on Mo, 17% on Se, 15% on S, 6% on Hf", "0.52: filled, 53% on Mo, 26% on S, 12% on Se, 9% on Hf"], "r²SCAN+rVV10 with spin–orbit coupling": ["0.24 (×2): filled", "0.36 (×2): filled", "0.50 (×2): filled"]}, "charge_correction_eV": 3.0, "nearest_atoms": ["Hf 0.00 0.00 0.15", "S 0.00 1.98 1.66", "S 1.71 -0.99 1.66", "S -1.71 -0.99 1.66", "Se 1.67 -0.97 -1.62", "Se -1.67 -0.97 -1.62", "Se 0.00 1.93 -1.62", "Mo 1.64 -2.83 0.10", "Mo -1.63 2.84 0.10", "Mo 3.27 -0.01 0.10", "Mo 1.63 2.84 0.10", "Mo -3.27 -0.01 0.10", "Mo -1.64 -2.83 0.10"]}], "run_times": ["r²SCAN+rVV10 single point in our DFT code (48 atoms): 18 s on 4 vCPUs (AMD EPYC).", "r²SCAN+rVV10 rough relaxations of the search, up to eight in turn, in our DFT code, 15 runs (48 atoms): 59 to 1,163 s each on 4 vCPUs (AMD EPYC 9755).", "relaxations with a learned potential, and not DFT (48 atoms): 7 s on one shared H100.", "r²SCAN+rVV10 single point in our DFT code, 7 runs (108 atoms): 32 to 143 s each on 16 vCPUs (AMD EPYC, AMD EPYC 9755, Intel Xeon 6975P-C).", "r²SCAN+rVV10 relaxation in our DFT code, 8 runs (108 atoms): 73 to 240 s each on 16 vCPUs (AMD EPYC 9755, Intel Xeon 6975P-C).", "HSE06 single point in our DFT code (108 atoms): 18 s on one H200.", "HSE06 relaxation in our DFT code, 10 runs (108 atoms): 16 to 30 s each on one H100.", "HSE06 search for a lower electronic state in our DFT code, 6 runs (108 atoms): 39 to 157 s each on one H100.", "r²SCAN+rVV10 search for a lower electronic state in our DFT code, 5 runs (108 atoms): 397 to 2,464 s each on 16 vCPUs (AMD EPYC 9755, Intel Xeon 6975P-C).", "screened hybrid single point in our DFT code (108 atoms): 24 s on one H200.", "screened hybrid single point with a search for a lower electronic state in our DFT code, 5 runs (108 atoms): 64 to 109 s each on one H100.", "rev-vdW-DF2 single point in our DFT code (108 atoms): 30 s on 16 vCPUs (AMD EPYC).", "rev-vdW-DF2 relaxation with a search for a lower electronic state in our DFT code, 5 runs (108 atoms): 88 to 405 s each on 16 vCPUs (AMD EPYC 9755).", "r²SCAN+rVV10 spin–orbit single point in our DFT code (108 atoms): 14 s on one H200.", "r²SCAN+rVV10 spin–orbit single point with a search for a lower electronic state in our DFT code, 5 runs (108 atoms): 18 to 44 s each on one H100."]}